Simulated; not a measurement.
{"property": "binding of a point defect to a dislocation", "host": "AlN", "host_structure": "wurtzite", "dislocation": "threading mixed (a+c) dislocation", "burgers_vector": "1/3⟨11-23⟩, 5.87 Å long", "line": "[0001]", "glide_plane": "{1-100}", "form": "a bonding that the learned potential proposed, split or spread over 8 Å", "defect": "V in place of Al", "series": ["Substitutes for Al, and its vacancy, at the threading mixed (a+c) dislocation in AlN, by defect", "V in place of Al at the dislocations of AlN, by dislocation"], "definition": "The defect's energy in the perfect crystal less that at its best place found at the core, each over the same cell without it, so that a positive value means attraction. The defect is defined by the atoms added and removed, and may take any shape. The main value has the Fermi level at the middle of each method's own gap, and on each side the charge that HSE06 makes stable there, among those found. The cores' own bands keep their filling.", "cell": "A periodic cell of 672 atoms, 10.0 Å long along the line, has two straight dislocations of opposite sign. Each lies 17 Å from the nearest other, and the cell was strained to cancel its mean stress, except along the line. One dislocation takes the defect.", "method": "Plane-wave PAW DFT in our DFT code, at 0 K, with no vibrations or spin–orbit coupling. Every run has a cutoff of 330 eV (the middle of its fade, and below the program's default for many elements) and Gaussian smearing of 0.01 eV. r²SCAN relaxed the structures, at its own lattice. The values in HSE06 and a dielectric-dependent r²SCAN hybrid (23.6% exact exchange, which is 1/ε∞ in r²SCAN) are single points on those. Each supercell's energy follows our DFT code's search for lower electronic states, magnetic ones included. The reference is a perfect supercell of 672 atoms with the same length along the line. Forces are under 0.02 eV/Å, at the k-point (¼, ¼, ¼). Charged cells have Kumagai and Oba's correction, with r²SCAN's static permittivity (a mean of 8.2), and the two cells are aligned by the potential at the atoms farthest from the cores. A charge counts only where our own test finds its carriers bound to the defect, and not spread through the cell or along a core. A carrier that only a hybrid's own relaxation would trap is missed.", "search": "At the core the learned potential PET-OMat made 65 relaxations, from unlike sites and from random leaps. At each charge of the main search another learned potential relaxed 45 starts. DFT relaxed 20 structures: the lowest of those and some sites picked for their strain or bonding, and at other charges its own lowest and some with a bond opened. The perfect crystal was searched likewise, with 6 in DFT.", "known_errors": "This kind of calculation missed its small check against measurements. In Si, r²SCAN binds neutral O 44% and neutral B 90% more strongly than measured, and neutral Au 53% more weakly, though measurements average over sites. A weaker check of sites, mostly against images of nitride alloys, passed with 9 of 10: in eight cases in GaN, AlN and diamond (four from one experiment) r²SCAN puts the solute on the observed side of the core, as its size alone would, and in GaN it picks the dislocation that gathers more Al, but not the one that gathers more Mg. Binding energies in other hosts, and the charge levels, are unchecked. In 15 repeats, a cell with 1.8 times the atoms changed r²SCAN's binding by 0.025 eV (3%) on average, and by up to 0.08 eV (20%) for a charged dopant in GaAs. In 5, a longer line changed it by 0.016 eV (1%) on average. In 29 random cases, two searches from different seeds, one twice as wide and neither with exchanges of atoms, gave main values within 0.05 eV in 25. For a vacancy and an interstitial in SiC they differed by 0.6 and 0.7 eV (19 and 66%). In 6 cases the energy at some charge differed by over 0.1 eV, so the other charges and the levels are less sure. On 67 bindings in 14 semiconductors, r²SCAN in VASP differed by 0.024 eV (2%) on average, and at most by 0.18 eV (43%), for Cu in InP. That leaves out five in which VASP ended in another spin state, and those in which it gave no value. In 58 tests of r²SCAN, PBEsol and RPBE on small cells, these settings gave forces within 0.5% of those at 600 eV with the default cores.", "charge": {"at_the_core": 0, "in_the_perfect_crystal": 0}, "binding_energy_eV": {"r²SCAN": 1.13, "HSE06": 1.02, "dielectric-dependent r²SCAN hybrid": 1.04}, "agreement": "All find attraction. They span 0.11 eV, or 10% of their mean size.", "by_charge": {"+2": {"r²SCAN at the core": "4 N at 1.72–1.90 Å, 0.0 μB", "r²SCAN in the perfect crystal": "4 N at 1.82–1.83 Å, 0.0 μB", "binding_eV": {"r²SCAN": 1.93, "HSE06": 1.97}}, "+1": {"r²SCAN at the core": "3 N at 1.73–1.97 Å, 1.0 μB", "r²SCAN in the perfect crystal": "4 N at 1.87–1.92 Å, 1.0 μB", "binding_eV": {"r²SCAN": 1.35, "HSE06": 1.23}}, "0": {"r²SCAN at the core": "4 N at 2.00–2.18 Å, 2.0 μB", "r²SCAN in the perfect crystal": "4 N at 1.97–2.01 Å, 2.0 μB", "binding_eV": {"r²SCAN": 1.13, "HSE06": 1.02}}, "−1": {"r²SCAN at the core": "4 N at 2.07–2.35 Å, 3.0 μB", "r²SCAN in the perfect crystal": "4 N at 2.05–2.11 Å, 3.0 μB", "binding_eV": {"r²SCAN": 2.31, "HSE06": 2.19}}, "−2": {"r²SCAN at the core": "changes the other dislocation's bonds, probably by passing carriers to it", "r²SCAN in the perfect crystal": "4 N at 2.04–2.18 Å, 4.0 μB, and metastable, as freeing carriers to a band gains 0.19 eV"}}, "charge_levels": {"about": "Transitions between the charges that count, in eV above the perfect crystal's valence edge, so with no shallow, hydrogen-like ones. HSE06 has only the charges that r²SCAN makes stable in or near its gap, at the core or in the crystal. The core's are given only within the window in which the clean core stays neutral, as judged by the clean array's bands and by opening or forming a bond to trap two carriers, with like trials of one. Here it's narrowed by a deeper trap, which separate runs found by relaxing a guest's charged form without the guest.", "r²SCAN": {"crystal's_gap": 4.91, "in_the_perfect_crystal": {"+2/+1": 1.16, "+1/0": 2.0, "0/−1": 4.18}, "window": [0.9, 3.23], "at_the_core": {"+2/+1": 1.74, "+1/0": 2.21, "0/−1": 3.0}, "binding_eV_with_the_Fermi_level_at_the_window's_ends": [1.93, 1.36]}, "HSE06": {"crystal's_gap": 5.59, "in_the_perfect_crystal": {"+2/+1": 1.32, "+1/0": 2.29, "0/−1": 4.67}, "window": [1.35, 3.78], "at_the_core": {"+2/+1": 2.07, "+1/0": 2.5, "0/−1": 3.5}, "binding_eV_with_the_Fermi_level_at_the_window's_ends": [1.95, 1.3]}}, "by_place": {"about": "r²SCAN's binding at each unlike place that it relaxed, with the charge 0 there and in the perfect crystal.", "columns": ["x from the core's middle (Å)", "y", "the clean site's volume (% over the crystal's)", "nearest atoms", "binding (eV)"], "rows": [[-0.2, -3.8, 15.1, "4 N at 2.00–2.18 Å", 1.13], [0.0, 4.0, 6.3, "3 N at 1.81–2.08 Å", 1.08], [-1.9, -3.0, 8.5, "4 N at 1.99–2.10 Å", 0.93], [-2.3, -1.2, 1.9, "4 N at 1.91–2.02 Å", 0.45], [1.5, 5.0, -8.5, "4 N at 1.87–2.04 Å", 0.31], [7.7, -8.6, -0.1, "4 N at 1.96–2.01 Å", 0.01, "between the dislocations"]]}, "structures_in_r²SCAN": {"about": "Of the main states. Atoms are given in Å from the guest, with z along the line, and at the core y normal to {1-100}. The crystal's nearest neighbours are 1.89 Å apart. A Löwdin charge depends on its basis, and suits only a comparison of the two places.", "clean_core": {"period_ang": 4.98, "in_4.98_ang_of_line": {"rings_of_3_4_5_or_7_atoms": {"4": 2}, "atoms_without_their_four_usual_neighbours": {"Al bonded to 3 N": 2, "N bonded to 3 Al": 2}}, "shortest_and_longest_bonds_ang": {"Al–N": [1.78, 2.21]}, "least_and_greatest_bond_angle_deg": [82, 145]}, "at_the_core": {"ang_from_the_core's_middle": 3.8, "side": "away from the extra half-plane (stretched)", "clean_site's_Voronoi_volume_percent_over_the_crystal's": 15.1, "clean_site's_neighbours": {"N": 4}, "electron's_potential_energy_at_the_clean_site_over_the_far_atoms'_eV": -0.78, "nearest_atoms": "4 N at 2.00–2.18 Å", "ang_off_its_site": 0.17, "host_atoms_that_moved_over_0.3_bonds": 0, "Lowdin_charge_e": 1.24, "moment_added_to_the_cell_muB": 2.0, "guest's_Hirshfeld_moment_muB": 1.73, "atoms": ["V 0.00 0.00 0.00", "N 0.04 -1.94 -0.48", "N 0.08 -0.03 2.00", "N 1.90 0.86 0.12", "N -1.78 0.79 -0.98", "Al 1.95 0.86 -1.74", "Al -1.70 0.77 2.13", "N -0.05 -0.08 -2.96", "Al -0.02 -1.91 -2.41", "Al 0.01 -1.89 2.58", "Al 1.59 -2.87 0.29", "Al -1.57 -2.90 -0.07", "Al -3.28 -0.18 -0.40"]}, "in_the_perfect_crystal": {"nearest_atoms": "4 N at 1.97–2.01 Å", "ang_off_its_site": 0.06, "host_atoms_that_moved_over_0.3_bonds": 0, "Lowdin_charge_e": 1.22, "moment_added_to_the_cell_muB": 2.0, "guest's_Hirshfeld_moment_muB": 1.73, "relaxation_volume_from_the_cell's_pressure_ang3": 3.6, "atoms": ["V 0.00 0.00 0.00", "N 1.63 -0.94 -0.55", "N -1.64 -0.94 -0.55", "N 0.00 1.89 -0.55", "N 0.00 0.00 2.01", "N 0.00 0.00 -2.98", "Al 1.57 -0.91 -2.44", "Al 0.00 1.82 -2.44", "Al -1.57 -0.91 -2.44", "Al -1.56 -0.90 2.56", "Al 0.00 1.80 2.56", "Al 1.56 -0.90 2.56", "Al 3.14 0.00 0.07", "Al -1.57 2.72 0.07", "Al -3.14 0.00 0.07", "Al 1.57 -2.71 0.07", "Al -1.57 -2.71 0.07", "Al 1.57 2.72 0.07"]}}, "run_times": ["r²SCAN relaxation of the host alone in the dipole's cell, with a search for lower electronic states, in our DFT code (672 atoms): 486 s on 16 vCPUs (AMD EPYC).", "a search of a defect's sites and shapes, with the learned potential PET-OMat, 2 runs (672 atoms): 354 to 511 s each on 16 vCPUs (AMD EPYC).", "r²SCAN relaxation of the defect in the dipole's cell, with a search for lower electronic states, in our DFT code, 20 runs (672 atoms): 30 to 85 s each on one H100.", "relaxations with a learned potential, and not DFT, 10 runs (672 atoms): 4 to 17 s each on one shared H100.", "r²SCAN relaxation of the host after the guest has left, in the dipole's cell, with a search for lower electronic states, in our DFT code (672 atoms): 24 s on one H100.", "HSE06 single point of the defect in the dipole's cell, with a search for lower electronic states, in our DFT code, 4 runs (672 atoms): 45 to 132 s each on one H100.", "HSE06 single point of the host alone in the dipole's cell, with a search for lower electronic states, in our DFT code (672 atoms): 36 s on one H200.", "r²SCAN relaxation of carriers that the clean core traps, in the dipole's cell, with a search for lower electronic states, in our DFT code, 10 runs (672 atoms): 602 to 3,922 s each on 16 vCPUs (AMD EPYC, Intel Xeon).", "HSE06 single point of carriers that the clean core traps, in the dipole's cell, with a search for lower electronic states, in our DFT code, 2 runs (672 atoms): 37 to 50 s each on one H200.", "r²SCAN relaxation of the host after the guest has left, in the dipole's cell, with a search for lower electronic states, in our DFT code (672 atoms): 1,086 s on 16 vCPUs (Intel Xeon).", "HSE06 single point of carriers that the clean core traps, in the dipole's cell, with a search for lower electronic states, in our DFT code, 4 runs (672 atoms): 1,436 to 2,015 s each on 32 vCPUs (Intel Xeon).", "dielectric-dependent r²SCAN hybrid single point of the defect in the dipole's cell, with a search for lower electronic states, in our DFT code (672 atoms): 138 s on one H100.", "dielectric-dependent r²SCAN hybrid single point of the host alone in the dipole's cell, with a search for lower electronic states, in our DFT code (672 atoms): 53 s on one H200.", "r²SCAN relaxation of the host alone in the perfect supercell, with a search for lower electronic states, in our DFT code (672 atoms): 371 s on 16 vCPUs (AMD EPYC).", "r²SCAN relaxation of the defect in the perfect supercell, with a search for lower electronic states, in our DFT code, 6 runs (672 atoms): 32 to 70 s each on one H100.", "HSE06 single point of the defect in the perfect supercell, with a search for lower electronic states, in our DFT code, 5 runs (672 atoms): 43 to 202 s each on one H100.", "HSE06 single point of the host alone in the perfect supercell, with a search for lower electronic states, in our DFT code (672 atoms): 45 s on one H200.", "dielectric-dependent r²SCAN hybrid single point of the defect in the perfect supercell, with a search for lower electronic states, in our DFT code (672 atoms): 71 s on one H100.", "dielectric-dependent r²SCAN hybrid single point of the host alone in the perfect supercell, with a search for lower electronic states, in our DFT code (672 atoms): 54 s on one H200."]}